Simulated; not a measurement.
{"formula": "Mg8RhPd2", "space_group": "C2/m", "property": "plasma frequency and Fermi velocity", "method": {"name": "r²SCAN", "program": "The DFT code and BoltzTraP2 26.3.1", "known_error": "In our tests on 28 metals, its plasma frequencies missed the measured ones by 13% in the median and were mostly too high, most of all in the magnets Fe and FeSn, at 1.7 and 2.6 times the measured."}, "notes": ["BoltzTraP2 interpolated the bands from 2240 irreducible k-points. The sums over the Fermi surface are at 300 K, without spin–orbit coupling. The plasma frequency is Drude's, unscreened. All electrons are taken to have one mean free path λ, which isn't calculated. Correlations that make electrons heavier are left out."], "values": {"plasma_frequency_eV": 5.44, "rms_fermi_velocity_1e5_m_per_s": 7.54, "resistivity_times_mean_free_path_1e-16_ohm_m2": 13.4, "lowest_plasma_frequency_eV": 4.77, "highest_plasma_frequency_eV": 5.88, "resistivity_times_mean_free_path_along_best_axis_1e-16_ohm_m2": 11.7, "resistivity_times_mean_free_path_along_worst_axis_1e-16_ohm_m2": 16.7}, "structure": {"cell": {"a": 14.791, "b": 4.508, "c": 6.466, "beta": 111.27}, "sites": [["Mg", "4i", 0.1097, 0, 0.4374], ["Mg", "4i", 0.1642, 0, 0.9248], ["Mg", "4i", 0.3235, 0, 0.7576], ["Mg", "4i", 0.4745, 0, 0.2306], ["Rh", "2a", 0, 0, 0], ["Pd", "4i", 0.3079, 0, 0.3254]], "relaxed_in": "r²SCAN", "starting_structure": "a calculated one from the Alexandria database"}, "ground_state": {"method": "r²SCAN", "program": "dft", "energy_above_hull_meV_per_atom": 32, "magnetic_order": "none"}, "notes_on_the_results": {"notes": ["The plasma frequency is 5.88 eV along b, 5.61 at 9° from c and 4.77 at 9° from the normal to the bc plane, with a root mean square of 5.44. On their own k-mesh, these sums have 0.36 states per eV and atom at the Fermi level.", "The resistivity times λ is 11.7 × 10⁻¹⁶ Ω m² along b, 12.8 at 12° from c and 16.7 at 12° from the normal to the bc plane, with a harmonic mean of 13.4."]}, "run_times": {"this_property": ["r²SCAN single point with band energies, 8 runs (11 atoms, 243 k-points): from 8 s (bands at 320 k-points) to 25 s (bands at 1,120 k-points) on 16 vCPUs (AMD EPYC), summing to 2.1 min.", "BoltzTraP2, band interpolation and Boltzmann transport, 4 runs (11 atoms, 7 bands): from 8 s (112 irreducible k-points) to 34 s (2,240 irreducible k-points) on 4 vCPUs (Intel Xeon), summing to 63 s.", "Together these used 38 vCPU-minutes."]}}